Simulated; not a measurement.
{"material": "amorphous Si₇₀Y₃₀ oxide", "nominal_atomic_percent": {"O": 64.91, "Si": 24.56, "Y": 10.53}, "how_its_cells_were_made": "The learned potential PET-MAD-S 1.6 cooled 6 melts of about 98 atoms (starting temperature 4000 to 4400 K) at 87 to 96 K/ps, with its pressure corrected to DFT's, to 45% of their starting temperature, and then to 300 K in a few ps. VASP, in r²SCAN+rVV10 without spin, then relaxed each glass's atoms and volume at 0 K. Springs kept the hot anions from pairing. So fast a quench leaves more disorder than a real glass has, and the composition may really crystallise or unmix.", "cell": "Number 6 of 6. One cell's values scatter about the glass's.", "atoms_in_the_cell": {"O": 65, "Si": 25, "Y": 10}, "structure": {"method": "A learned potential's quench, last relaxed in r²SCAN+rVV10 by our DFT code.", "cubic_cell_side_angstrom": 10.968, "positions_angstrom": {"O": [[8.76, 9.04, 6.18], [3.61, 1.4, 3.44], [0.39, 7.24, 2.39], [8.52, 3.98, 5.93], [9.0, 8.72, 9.03], [8.23, 4.66, 8.59], [7.35, 6.26, 5.83], [6.41, 3.24, 7.3], [7.05, 7.06, 2.03], [2.01, 3.42, 10.89], [1.18, 10.82, 1.07], [1.76, 2.6, 2.29], [4.81, 7.04, 0.05], [10.21, 1.31, 0.41], [9.82, 6.18, 5.57], [6.53, 5.02, 10.63], [5.15, 8.89, 2.06], [4.08, 9.57, 10.76], [4.54, 4.74, 1.31], [10.59, 0.4, 6.27], [5.71, 4.33, 4.9], [6.96, 8.7, 4.13], [8.42, 10.92, 4.42], [0.36, 7.73, 10.0], [3.43, 7.77, 6.34], [6.24, 8.12, 7.2], [9.67, 9.01, 0.74], [3.62, 9.84, 4.75], [8.47, 3.3, 10.87], [10.75, 10.33, 9.71], [1.85, 5.82, 0.72], [5.19, 6.8, 3.72], [2.45, 3.44, 8.31], [1.77, 9.93, 6.56], [2.47, 5.86, 3.22], [1.26, 1.34, 9.59], [0.43, 4.15, 3.98], [9.44, 8.81, 3.45], [10.76, 6.56, 7.77], [0.05, 4.06, 6.83], [8.9, 6.0, 10.9], [1.47, 5.87, 5.63], [3.78, 1.84, 10.08], [5.99, 2.83, 2.37], [1.79, 1.49, 5.47], [8.87, 2.12, 7.52], [6.92, 2.01, 5.11], [4.12, 5.03, 7.07], [4.15, 4.83, 9.68], [0.93, 10.49, 3.99], [4.41, 2.12, 5.88], [6.28, 10.52, 5.83], [2.9, 3.74, 4.62], [2.18, 6.13, 8.64], [6.17, 0.3, 3.26], [10.82, 4.1, 1.42], [5.32, 0.9, 0.92], [6.68, 10.45, 8.33], [2.84, 8.06, 1.65], [0.19, 5.03, 9.89], [8.01, 0.85, 9.91], [10.29, 1.98, 3.28], [4.29, 10.02, 7.39], [8.4, 5.23, 3.5], [7.97, 1.21, 1.55]], "Si": [[1.84, 4.93, 4.37], [10.14, 8.85, 10.18], [6.1, 7.92, 3.0], [6.87, 0.47, 4.68], [8.01, 3.47, 7.45], [4.98, 5.43, 10.89], [8.63, 1.71, 0.12], [2.39, 2.49, 9.6], [6.4, 1.33, 2.03], [5.88, 9.69, 7.16], [8.1, 4.78, 10.28], [3.23, 4.9, 8.34], [0.92, 4.57, 0.29], [0.68, 6.39, 9.14], [0.5, 0.45, 10.71], [0.11, 5.59, 6.45], [8.43, 9.24, 4.61], [4.24, 8.35, 0.78], [3.26, 9.32, 6.24], [1.84, 6.78, 2.03], [1.02, 10.96, 5.57], [3.17, 2.15, 4.82], [0.32, 3.11, 2.67], [5.77, 3.0, 5.79], [8.47, 5.4, 5.08]], "Y": [[3.77, 2.66, 1.43], [10.21, 10.71, 2.5], [6.23, 4.96, 2.86], [8.9, 10.9, 8.07], [5.2, 0.18, 9.86], [5.09, 6.51, 5.93], [9.28, 7.03, 1.88], [10.3, 2.48, 5.62], [8.4, 7.35, 7.44], [2.93, 10.33, 2.88]]}}, "density": {"method": "The volume that VASP's r²SCAN+rVV10 gave after the learned potential's quench.", "known_error": "It was 4% from the measured density (root mean square) in 45 oxide glasses and dense films.", "g_per_cm3": 3.31}, "thermal_conductivity": {"method": "Calculated by the harmonic theory of Allen and Feldman, in r²SCAN+rVV10 without spin, by our plane-wave PAW DFT code. That relaxed the cell's atoms again at its volume, to 0.003 eV/Å, and found its force constants by perturbation theory, at 500 eV and Γ. They were interpolated to 4×4×4 wavevectors, with the long-ranged forces of the Born charges. A mode's diffusivity sums its couplings to the others by the heat flux, and we gave that sum's delta function a Gaussian's standard deviation of 1.4 meV, which is four spacings of the lower half of the modes. The modes have Bose–Einstein statistics, and the structure is frozen at every temperature. Anharmonicity, the long free paths of sound waves, any electrons' heat and a film's interfaces are left out.", "known_error": "It usually reads low, and it failed its check on films. For about 55 bulk oxide glasses at room temperature, it gave a median 0.8 of the measured value, and 0.65 to 1.1 for eight in ten. About a quarter of those were measured as diffusivities, which we multiplied by our own heat capacities. For 19 oxide and nitride films the median was 0.8 too, but that range was 0.5 to 1.6, and it predicted the changes between one laboratory's films no better than assuming none. In–Zn and In–Ga–Zn oxides read 0.45 to 0.75, and no oxide of Hf or Zr could be checked. Other temperatures are nearly unchecked, and the cold values can be much lower still, as Si₃N₄'s was at 100 K.", "cautions": ["Some of these results are doubtful; see the notes after them."], "at_300_k_w_per_m_k": 0.768, "along_x_y_and_z_at_300_k_w_per_m_k": [0.785, 0.808, 0.71], "by_temperature_w_per_m_k": {"100 K": 0.403, "150 K": 0.546, "200 K": 0.644, "250 K": 0.715, "300 K": 0.768, "400 K": 0.842, "500 K": 0.888, "600 K": 0.919}, "notes_on_the_results": {"cautions": ["In this cell, some interpolated modes away from Γ are imaginary, and are left out."]}}, "dielectric_response": {"method": "Perturbation theory in r²SCAN+rVV10 by our DFT code, on a shifted 2×2×2 mesh, with the ions' part from the harmonic modes at Γ. One soft mode can dominate that part in a cell.", "known_error": "These weren't themselves checked against measurements. In 356 oxide cells both constants were a median 2% above those of a method in VASP, whose static constant erred by about 25% against measured oxides. That one was 1.6 to 1.8 times too high for five of nine films with much La or Zr, and only 0.4 to 0.6 of the four highest measured constants, those of Nb₂O₅, SrTa₂O₆, LaLuO₃ and a bismuth borate.", "electronic_dielectric_constant": 2.74, "static_dielectric_constant": 8.3, "mean_born_charges_e": {"O": -1.81, "Si": 3.25, "Y": 3.64}}, "run_times": ["r²SCAN+rVV10 relaxation, perturbation theory with a field and Allen–Feldman sums in our DFT code (100 atoms): 437 s on 16 vCPUs (AMD EPYC)."]}